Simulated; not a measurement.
{"material": "amorphous SiO₂/largely crystalline HfO₂ with an oxide layer of 75% Lu and 25% Sn", "family": "dipole layers between amorphous silica and largely crystalline hafnia", "design": {"dopant": "Sn", "codopant": "Lu", "share": 75}, "added_cations_1e14_per_cm2": {"Lu": 5.44, "Sn": 1.81}, "method": "Learned potentials made this structure. NEP89 quenched the two films, and PET-MAD relaxed them, and then, with every mass set to 25 u, melted the middle of the stack at 5000 K, held it at 3200 K for 4.5 ps, cooled it to 1400 K in 9 ps and then to 100 K, and relaxed it. r²SCAN at 500 eV (PAW, Γ point, dipole correction) then relaxed it for up to 12 steps, towards 0.12 eV/Å. Atoms tagged 0 stayed where the potentials put them, and those tagged 2 moved as one body. The undoped stacks' and crystalline oxides' values were calculated beforehand in the DFT code, with the same PAW files. A threshold shift is the vacuum step of a blank, which is the same stack with a layer of HfO₂, less this stack's.", "check_against_measurements": "This method missed its check: for six elements, differences between mean shifts were 0.32 V off, where 0.25 was allowed and predicting no change gives 0.44. That supports a large change's direction, and not its size. The other quantities are unchecked. No measured shift was compared for Lu. No measured shift was compared for Sn.", "limits": "There is no silicon channel, gate metal or fixed charge, and the layer was put at the interface by hand. The potentials have no explicit long-range electrostatics. PET-MAD's energies favour large dipoles more than r²SCAN's do, so it probably exaggerates differences between layers. The slab's free faces can set its gap. The melt's height is fixed by an assumed volume for each oxide, which the added thickness mostly repeats.", "note": "This is one small glass. Its step scatters from glass to glass by 0.6 to 1.2 V, depending on the layer, so only the mean of many is a prediction. A state's shares are as the DFT code divides it among the atoms, and another division would give other shares.", "zero_of_the_shifts": "The blank only adds HfO₂ to HfO₂, which should shift nothing, yet its vacuum step lies 0.26 ± 0.05 V from that of the stack with no layer, for an unknown cause. So the zero of these shifts is unsure by about that much, and those from the blank were mostly more negative than the measured ones.", "threshold_shift_of_all_cells_V": {"mean": -0.332, "standard_error": 0.072, "cells": 120, "mean_from_the_stack_with_no_layer": -0.061}, "r2SCAN": {"vacuum_step_hafnia_less_silica_eV": -0.987, "slab_gap_eV": 3.946, "highest_filled_state_shares": {"O": 0.92, "Si": 0.0, "Hf": 0.02, "Lu": 0.05, "Sn": 0.01}, "lowest_empty_state_shares": {"O": 0.6, "Si": 0.03, "Hf": 0.11, "Lu": 0.09, "Sn": 0.17}, "threshold_shift_V": 0.011, "largest_force_left_eV_per_angstrom": 1.015, "dopants": {"Lu": {"effective_coordination_number": 4.18, "oxygen_bond_angstrom": 2.16, "share_of_its_oxygens_on_Si": 0.62, "share_of_its_oxygens_on_Hf": 0.38}, "Sn": {"effective_coordination_number": 5.21, "oxygen_bond_angstrom": 2.047, "share_of_its_oxygens_on_Si": 0.18, "share_of_its_oxygens_on_Hf": 0.73}}, "Si_O_Si_bridges": 40, "oxygens_on_one_Si": 16, "O_O_bonds": 0}, "structure_from_the_learned_potentials": {"cell_angstrom": [10.5, 10.5, 29.0], "elements": "O O O O O O Si O Si Si Si O O O O O Si Si Si O O O O O O Si Si Si O O O Si O O O O Si O O O O Si O O O O Si Si O O Si Si O O Si O O O O O Si Si Si Si O O O Si O O O Si O O Hf O O Hf O Hf O O O Hf O Hf O O O O Hf O Hf Hf Hf Hf O O O O O O Hf O O O Hf O Hf O O O O Hf O O Hf Hf O O O Hf O O Hf O Hf O O O Hf Hf O O O Hf Hf O O O O Hf O O Lu Sn Lu Lu O O Lu O Lu O O Lu O O O Sn O O O O O", "tags": "101110011011010001010010011000100001011110010000100011110011111001010101211122122221221112212111211211222111121122221212211221122111221221112221111111111111111111111", "positions_angstrom": [[8.129, 4.359, 11.7], [5.072, 6.774, 6.408], [5.752, 5.772, 9.743], [5.958, 1.695, 14.41], [1.279, 8.277, 11.767], [7.881, 7.636, 6.071], [1.552, 8.604, 6.413], [4.332, 9.173, 12.56], [4.108, 5.59, 9.723], [4.148, 9.952, 6.246], [8.1, 0.119, 11.55], [3.568, 7.016, 10.258], [2.979, 3.093, 6.315], [3.663, 3.974, 13.453], [3.766, 5.393, 8.138], [9.77, 1.144, 8.503], [4.413, 2.364, 6.547], [5.865, 8.768, 12.367], [8.202, 1.289, 8.906], [3.656, 4.243, 10.461], [1.189, 4.68, 7.897], [5.832, 3.13, 6.239], [1.26, 0.308, 12.397], [2.469, 7.542, 7.278], [9.342, 5.638, 5.35], [0.981, 6.659, 11.485], [0.181, 3.588, 15.508], [9.357, 4.074, 5.796], [6.7, 7.83, 8.262], [0.802, 9.751, 7.277], [1.067, 6.555, 9.859], [0.252, 5.694, 8.758], [4.373, 0.968, 5.698], [9.897, 6.681, 7.758], [2.63, 5.498, 5.815], [8.029, 6.76, 10.342], [3.447, 0.871, 8.7], [8.36, 1.66, 12.016], [0.771, 9.899, 9.915], [7.856, 2.652, 9.702], [9.971, 6.262, 11.92], [7.42, 2.819, 6.519], [1.883, 1.278, 8.517], [2.802, 6.162, 14.802], [0.444, 3.66, 5.708], [4.423, 2.023, 8.135], [1.805, 4.212, 6.44], [0.62, 0.262, 8.516], [6.853, 10.069, 12.378], [3.784, 10.035, 7.838], [9.432, 7.019, 6.217], [6.34, 7.835, 6.685], [0.914, 2.833, 16.736], [9.716, 4.853, 9.683], [6.584, 7.147, 9.75], [1.963, 5.736, 12.345], [8.34, 2.939, 5.11], [7.462, 1.465, 7.452], [6.405, 7.812, 13.556], [3.709, 0.629, 10.28], [7.54, 2.905, 11.28], [8.911, 5.534, 10.921], [2.419, 5.022, 13.748], [3.541, 6.37, 6.863], [8.438, 3.956, 7.194], [7.82, 0.077, 9.921], [2.795, 9.296, 5.541], [4.8, 0.845, 15.212], [5.598, 9.187, 6.121], [9.399, 9.684, 11.842], [0.24, 7.899, 5.674], [0.478, 9.739, 11.531], [7.804, 3.1, 21.871], [3.715, 10.09, 18.163], [3.066, 6.714, 19.72], [1.01, 9.034, 14.962], [7.803, 10.101, 21.872], [3.965, 1.346, 22.369], [3.394, 2.991, 18.52], [1.3, 6.595, 23.464], [7.847, 1.348, 23.829], [10.332, 6.597, 22.07], [10.331, 3.097, 22.072], [8.269, 3.231, 19.436], [2.594, 4.846, 23.84], [1.3, 3.095, 23.464], [3.972, 8.482, 20.265], [3.662, 4.787, 20.226], [10.401, 3.243, 19.179], [7.847, 4.847, 23.827], [6.554, 3.094, 23.458], [5.372, 6.376, 19.29], [9.217, 4.846, 22.356], [1.892, 3.404, 19.719], [9.896, 9.072, 16.249], [5.191, 8.521, 18.379], [0.154, 1.345, 23.884], [6.111, 2.813, 19.281], [8.728, 6.793, 18.156], [5.408, 1.344, 23.89], [7.231, 4.849, 18.305], [5.149, 9.793, 15.537], [1.3, 10.094, 23.464], [0.153, 4.846, 23.886], [2.554, 6.599, 21.882], [3.33, 1.062, 14.587], [8.062, 5.685, 16.466], [9.384, 9.921, 18.158], [4.821, 1.357, 18.551], [10.33, 10.095, 22.073], [6.688, 8.385, 19.78], [6.334, 10.458, 18.55], [5.078, 10.095, 22.077], [6.554, 6.594, 23.458], [2.595, 1.349, 23.841], [5.407, 8.344, 23.889], [8.028, 9.948, 19.63], [9.217, 1.346, 22.357], [3.868, 1.08, 20.312], [2.552, 3.1, 21.881], [7.805, 6.599, 21.871], [7.466, 6.521, 19.729], [1.478, 8.266, 19.754], [2.595, 8.348, 23.838], [3.967, 8.345, 22.367], [9.151, 8.165, 20.249], [0.025, 7.061, 19.065], [5.407, 4.845, 23.889], [7.846, 8.347, 23.826], [8.858, 5.02, 20.282], [2.496, 10.077, 19.796], [10.358, 1.492, 17.976], [0.153, 8.344, 23.886], [5.078, 3.095, 22.077], [9.842, 2.406, 14.722], [6.554, 10.094, 23.459], [9.218, 8.345, 22.356], [3.437, 7.416, 17.863], [8.793, 1.309, 20.135], [1.364, 1.185, 19.369], [5.079, 6.594, 22.075], [3.965, 4.845, 22.368], [2.552, 10.101, 21.882], [8.494, 2.274, 17.563], [1.282, 0.71, 14.499], [6.853, 8.687, 15.284], [4.024, 2.666, 11.638], [3.325, 8.961, 10.826], [0.579, 7.652, 17.216], [7.129, 4.168, 15.441], [5.076, 3.723, 15.161], [5.94, 8.237, 10.796], [2.38, 7.721, 16.009], [9.757, 4.814, 16.075], [0.295, 0.391, 16.368], [7.913, 1.97, 15.455], [8.543, 7.5, 15.549], [6.004, 2.793, 11.638], [6.248, 7.655, 16.893], [5.083, 4.458, 18.596], [4.613, 4.836, 16.779], [8.192, 10.182, 15.468], [1.351, 5.535, 19.366], [1.218, 4.102, 14.36], [4.893, 1.832, 16.563]]}, "structure_after_r2SCAN": {"cell_angstrom": [10.5, 10.5, 29.0], "elements": "O O O O O O Si O Si Si Si O O O O O Si Si Si O O O O O O Si Si Si O O O Si O O O O Si O O O O Si O O O O Si Si O O Si Si O O Si O O O O O Si Si Si Si O O O Si O O O Si O O Hf O O Hf O Hf O O O Hf O Hf O O O O Hf O Hf Hf Hf Hf O O O O O O Hf O O O Hf O Hf O O O O Hf O O Hf Hf O O O Hf O O Hf O Hf O O O Hf Hf O O O Hf Hf O O O O Hf O O Lu Sn Lu Lu O O Lu O Lu O O Lu O O O Sn O O O O O", "tags": "101110011011010001010010011000100001011110010000100011110011111001010101211122122221221112212111211211222111121122221212211221122111221221112221111111111111111111111", "positions_angstrom": [[8.178, 4.343, 11.715], [5.072, 6.774, 6.408], [5.768, 5.71, 9.721], [6.575, 1.692, 14.208], [1.309, 8.29, 11.752], [7.881, 7.636, 6.071], [1.552, 8.604, 6.413], [4.371, 9.013, 12.511], [4.126, 5.478, 9.726], [4.148, 9.952, 6.246], [8.137, 0.105, 11.549], [3.568, 6.871, 10.321], [2.979, 3.093, 6.315], [4.018, 4.191, 13.201], [3.766, 5.393, 8.138], [9.77, 1.144, 8.503], [4.413, 2.364, 6.547], [5.91, 8.676, 12.265], [8.202, 1.289, 8.906], [3.683, 4.092, 10.378], [1.189, 4.68, 7.897], [5.832, 3.13, 6.239], [1.319, 0.422, 12.212], [2.469, 7.542, 7.278], [9.342, 5.638, 5.35], [1.005, 6.668, 11.468], [0.817, 3.751, 15.562], [9.357, 4.074, 5.796], [6.7, 7.83, 8.262], [0.802, 9.751, 7.277], [1.057, 6.583, 9.84], [0.252, 5.694, 8.758], [4.373, 0.968, 5.698], [9.897, 6.681, 7.758], [2.63, 5.498, 5.815], [8.025, 6.737, 10.34], [3.447, 0.871, 8.7], [8.412, 1.651, 12.04], [0.746, 9.851, 9.867], [7.886, 2.649, 9.712], [9.988, 6.293, 11.91], [7.42, 2.819, 6.519], [1.883, 1.278, 8.517], [3.468, 6.663, 14.243], [0.444, 3.66, 5.708], [4.423, 2.023, 8.135], [1.805, 4.212, 6.44], [0.62, 0.262, 8.516], [6.855, 10.028, 12.313], [3.784, 10.035, 7.838], [9.432, 7.019, 6.217], [6.34, 7.835, 6.685], [1.444, 2.942, 16.833], [9.731, 4.849, 9.691], [6.588, 7.09, 9.712], [1.948, 5.676, 12.289], [8.34, 2.939, 5.11], [7.462, 1.465, 7.452], [6.631, 7.691, 13.318], [3.745, 0.588, 10.26], [7.582, 2.898, 11.284], [8.934, 5.538, 10.929], [2.89, 5.299, 13.612], [3.541, 6.37, 6.863], [8.438, 3.956, 7.194], [7.838, 0.083, 9.93], [2.795, 9.296, 5.541], [5.232, 0.862, 14.647], [5.598, 9.187, 6.121], [9.451, 9.699, 11.854], [0.24, 7.899, 5.674], [0.525, 9.751, 11.491], [8.164, 3.015, 21.389], [4.024, 9.956, 17.618], [3.388, 6.633, 19.249], [1.488, 9.254, 14.557], [8.164, 10.016, 21.39], [4.325, 1.261, 21.886], [3.866, 2.922, 18.021], [1.66, 6.51, 22.981], [8.208, 1.263, 23.346], [10.692, 6.512, 21.588], [10.691, 3.012, 21.59], [8.564, 3.194, 18.972], [2.955, 4.761, 23.358], [1.66, 3.01, 22.982], [4.319, 8.399, 19.788], [3.96, 4.714, 19.696], [10.616, 3.113, 18.864], [8.207, 4.762, 23.344], [6.915, 3.009, 22.976], [5.761, 6.269, 18.85], [9.578, 4.761, 21.874], [2.149, 3.398, 18.915], [10.34, 9.125, 15.758], [5.558, 8.444, 17.973], [0.514, 1.26, 23.402], [6.47, 2.719, 18.723], [9.058, 6.831, 17.69], [5.768, 1.26, 23.407], [7.613, 4.812, 17.82], [5.483, 9.789, 14.977], [1.661, 10.009, 22.982], [0.513, 4.762, 23.404], [2.914, 6.514, 21.4], [3.931, 1.223, 13.661], [8.446, 5.699, 16.034], [9.74, 9.805, 17.71], [5.156, 1.265, 17.998], [10.69, 10.01, 21.591], [7.011, 8.31, 19.398], [6.684, 10.349, 18.039], [5.438, 10.01, 21.594], [6.914, 6.509, 22.975], [2.955, 1.264, 23.359], [5.767, 8.259, 23.407], [8.342, 9.835, 19.184], [9.578, 1.261, 21.874], [4.31, 0.923, 19.79], [2.913, 3.015, 21.399], [8.165, 6.514, 21.389], [7.835, 6.461, 19.278], [1.83, 8.217, 19.29], [2.955, 8.263, 23.356], [4.327, 8.26, 21.885], [9.509, 8.102, 19.775], [0.396, 7.084, 18.48], [5.767, 4.76, 23.407], [8.207, 8.262, 23.344], [9.174, 4.956, 19.81], [2.868, 10.015, 19.33], [10.587, 1.306, 17.76], [0.513, 8.259, 23.404], [5.438, 3.01, 21.594], [10.696, 2.618, 14.519], [6.915, 10.009, 22.976], [9.578, 8.26, 21.874], [3.85, 7.294, 17.419], [9.146, 1.187, 19.597], [1.76, 1.13, 18.938], [5.439, 6.509, 21.593], [4.325, 4.76, 21.886], [2.913, 10.016, 21.4], [8.877, 2.236, 17.065], [1.756, 0.9, 14.209], [7.275, 8.731, 14.894], [4.058, 2.528, 11.65], [3.396, 8.863, 10.75], [1.036, 7.739, 16.698], [7.701, 4.166, 14.918], [5.611, 3.69, 14.638], [5.918, 8.228, 10.68], [2.989, 8.069, 15.593], [10.2, 4.842, 16.035], [0.659, 0.506, 16.031], [8.594, 2.042, 14.951], [8.971, 7.541, 15.114], [6.054, 2.77, 11.66], [6.64, 7.679, 16.459], [5.434, 4.384, 18.116], [5.162, 4.782, 16.258], [8.641, 10.212, 14.979], [1.666, 5.502, 18.734], [1.983, 4.519, 14.74], [4.92, 1.721, 16.016]]}, "run_times": ["melt and quench of 2 cells with the learned potential PET-MAD, 64 runs (165 atoms): 3,863 to 7,156 s each on 4 vCPUs (AMD EPYC).", "r²SCAN relaxation, 128 runs (165 atoms): 141 to 1,082 s each on 16 vCPUs (AMD EPYC, Intel Xeon).", "HSE06 single point, 4 runs (165 atoms): 471 to 678 s each on 16 vCPUs (AMD EPYC)."]}